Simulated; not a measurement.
{"formula": "Rb5Au2Te", "space_group": "I4/mcm", "property": "relaxed structure and formation energy", "method": {"name": "r²SCAN", "program": "our DFT code", "known_error": "On alloys and other crystals with few anions or none in our tests, it missed measured formation enthalpies by 0.05 eV per atom and volumes by 1.5% on average. Its competing phases and elements may have used any of our builds. Put on one zero, their energies agreed within 0.13 meV per atom in nine of ten, but about one magnetic run in fifty ended in another state."}, "notes": ["A learned potential took the relaxation's first steps, and DFT finished it. No distortion of lower symmetry was looked for, except any that an order of spins or orbitals brings, so the crystal may be unstable against one.", "The values with spin–orbit coupling rest on a further run, with no atom moved. All the others leave it out. In our tests on six compounds, our DFT code and VASP differed by 0.01 eV per atom on average in the coupling's effect on the formation energy.", "The hull is built from a list of measured and predicted phases of these elements, in the same method. Most of those were relaxed by a learned potential and then loosely by DFT, which in a few left the potential's cell as it was.", "In our tests the cohesive energies of 22 transition metals missed by 0.4 eV per atom on average, and a compound carries its elements' errors in proportion.", "The states at the Fermi level are averaged over about 0.1 eV.", "A label such as Rb1 counts that element's sites, in the structure's order.", "The formation energy is relative to bcc Rb, fcc Au and trigonal Te.", "Our list of phases has no other structure of this formula, so none was compared."], "structure": {"cell": {"a": 9.063, "c": 16.615}, "sites": [["Rb", "4c", 0, 0, 0], ["Rb", "16l", 0.1793, 0.6793, 0.141], ["Au", "8h", 0.3895, 0.8895, 0], ["Te", "4a", 0, 0, 0.25]], "relaxed_in": "r²SCAN", "before_relaxation": {"source": "a guess, made by putting other elements into another crystal's structure, and relaxing or resizing it with learned potentials", "space_group": "I4/mcm", "cell": {"a": 8.957, "c": 16.619}, "sites": [["Rb", "4c", 0, 0, 0], ["Rb", "16l", 0.178, 0.678, 0.1399], ["Au", "8h", 0.3892, 0.8892, 0], ["Te", "4a", 0, 0, 0.25]]}}, "values": {"formation_energy_eV_per_atom": -0.606, "energy_above_hull_meV_per_atom": 16, "cohesive_energy_eV_per_atom": 2.21, "band_gap_eV": 0.0, "states_at_fermi_level_per_eV_per_atom": 0.62, "unenhanced_sommerfeld_coefficient_mJ_per_K2_per_mol_of_atoms": 1.47, "density_g_per_cm3": 4.62, "volume_Å3_per_atom": 42.64, "magnetic_order": "none", "formation_energy_with_spin_orbit_eV_per_atom": -0.587, "band_gap_with_spin_orbit_eV": 0.0, "states_at_fermi_level_with_spin_orbit_per_eV_per_atom": 0.61, "dimensions_of_bonding": 3, "is_polar": false, "nearest_neighbours_Å": {"Au–Au": 2.83, "Rb–Au": 3.57, "Rb–Te": 3.79}, "neighbours": {"Rb1": "4 Au at 3.67 Å, 8 Rb at 4.07 Å and 2 Te at 4.15 Å", "Rb2": "3 Au at 3.57 Å, 2 Te at 3.79 Å and 9 Rb (3 at 4.05 to 4.07 and 6 at 4.60 to 4.71 Å)", "Au": "1 Au at 2.83 Å and 8 Rb (6 at 3.57 and 2 at 3.67 Å)", "Te": "10 Rb (8 at 3.79 and 2 at 4.15 Å)"}, "lowest_mixture_of_other_formulas": [{"formula": "Rb5Au3", "space_group": "P4/ncc", "share_of_atoms": 0.4, "formation_energy_eV_per_atom": -0.255, "structure_is_from": "Alexandria"}, {"formula": "Rb2Te", "space_group": "Fm-3m", "share_of_atoms": 0.375, "formation_energy_eV_per_atom": -1.207, "structure_is_from": "the Materials Project"}, {"formula": "Rb5Au4", "space_group": "P2_1/c", "share_of_atoms": 0.225, "formation_energy_eV_per_atom": -0.299, "structure_is_by_analogy": true}], "energy_above_that_mixture_meV_per_atom": 16}, "notes_on_the_results": {"notes": ["The relaxed crystal is itself among the listed phases, one built by analogy with a form of Cs₅Au₂Te.", "No moments survive from a start with parallel spins."]}, "run_times": {"relaxation_and_ground_state": ["The learned potential PET-MAD, first guess at the structure, which DFT may not use (16 atoms): 7 s on 4 vCPUs (AMD EPYC).", "Our DFT code, r²SCAN single point, 2 runs (16 atoms): 11 s (75 k-points, light settings) and 56 s (16 k-points, spin-polarised) on 4 vCPUs (Intel Xeon).", "Our DFT code, r²SCAN single point (16 atoms, 75 k-points, spin-polarised, light settings): 11 s on 16 vCPUs (Intel Xeon).", "Our DFT code, r²SCAN relaxation, 2 runs (16 atoms): 14 s (147 k-points, 2 steps) and 18 s (75 k-points, 6 steps) on 16 vCPUs (Intel Xeon).", "Our DFT code, r²SCAN single point with band energies (16 atoms, 75 k-points, bands at 50 k-points): 21 s on 16 vCPUs (Intel Xeon).", "Our DFT code, r²SCAN single point with density of states (16 atoms, 32 k-points, 256-point k-mesh for the density of states): 17 s on 16 vCPUs (Intel Xeon).", "Our DFT code, r²SCAN+SOC single point with density of states (16 atoms, 32 k-points, 256-point k-mesh for the density of states): 48 s on 16 vCPUs (Intel Xeon).", "Together these used 39 vCPU-minutes."]}}